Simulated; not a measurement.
{"formula": "Ba7Sb3O2", "space_group": "I4/mmm", "property": "magnetic ground state among collinear orders", "method": {"name": "r²SCAN+rVV10", "program": "dft", "known_error": "On metals with no moment on V to Ni or in an f shell in our tests, it told rightly whether a magnet has a net moment or is an antiferromagnet in 4 of 7, gave moments to 7 of 18 that have no magnetic order, and made weak magnets' moments several times too large. Its competing phases and elements may have used any of our builds. Put on one zero, their energies agreed within 0.13 meV per atom in nine of ten, but about one magnetic run in fifty ended in another state."}, "notes": ["The values leave out spin–orbit coupling."], "values": {"magnetic_order": "none", "kind_of_order_is_decided_in_this_method": true, "net_moment_μB_per_formula_unit": 0.0}, "structure": {"cell": {"a": 5.317, "c": 28.766}, "sites": [["Ba", "2a", 0, 0, 0], ["Ba", "4e", 0, 0, 0.2005], ["Ba", "8g", 0, 0.5, 0.0954], ["Sb", "2b", 0, 0, 0.5], ["Sb", "4e", 0, 0, 0.3214], ["O", "4e", 0, 0, 0.0945]], "relaxed_in": "r²SCAN+rVV10", "starting_structure": "a calculated one from the Alexandria database"}, "ground_state": {"method": "r²SCAN+rVV10", "program": "dft", "energy_above_hull_meV_per_atom": 17}, "notes_on_the_results": {"notes": ["No moments survive from a start with parallel spins."]}}